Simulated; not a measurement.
{"material": "amorphous Ge₀.₇Zr₀.₃O₂ on GaN", "family": "amorphous insulators on GaN and silicon carbide", "design": {"channel": "GaN", "host": "Ge", "guest": "Zr", "share": 0.3, "nitrogen": 0}, "what": "one cell of amorphous Ge₀.₇Zr₀.₃O₂", "formula": "Zr11Ge26O74", "method": "Quenched from the melt with the learned potential PET-MAD, which also gave the vibrations, and relaxed with its cell in r²SCAN (our DFT code). The gap with vibrations is from one snapshot, so its difference from the gap at rest is noisy. A gap is at Γ. It passes over one filled level for every 20 anions, and up to as many empty ones that are spread over fewer than ten atoms. The optical permittivity is from r²SCAN in VASP.", "check_against_measurements": {"summary": "Barriers for holes were compared with 18 photoemission values from three groups, mostly of simple oxides on GaN. A change of insulator within one group's values was 0.63 eV off, against 1.03 eV for predicting no change, but among the metal oxides alone it was hardly better than predicting no change. Barriers for electrons failed the same check (1.6 eV off, no better than no change), and oxynitrides, the interface's own dipole and the other properties are unchecked.", "properties": {"barrier for holes": {"bar": "missed, with an error in a change of 0.63 eV, where 0.5 was allowed and predicting no change gives 1.03", "least_change_taken_as_resolved": "0.65 eV"}}, "failed": {"barrier for electrons": "an error in a change of 1.63 eV, against a bar of 0.50 and 1.60 for predicting no change"}}, "known_limit": "Against 12 measured cases on GaN and SiC, ten of this method's conduction edges were within about 0.8 eV, as often high as low. MgO's was about 3 eV too low, and that of an oxide of Al and Ti 1.5 eV too high. So a change in the barrier for electrons between insulators was no better than predicting none.", "caveats": ["By our own rule, a cell is partly crystallised if its cations' strongest Bragg peak is over half a perfect crystal's. Glassy ones have 0.15 to 0.4 of it, and some lie between.", "The hybrid's gaps of these glasses can miss those of real films by about 2 eV either way. Silica's is 9.9 eV against a measured 8.9 (Afanas'ev and Stesmans, 2000), and MgO's barriers on GaN are 2.3 eV for holes and 0.1 for electrons, against a measured 1.2 and 2.8 (Supardan and colleagues, 2019)."], "quench_ps": 14.1, "partly_crystallised": false, "density_g_cm3": 3.687, "optical_permittivity_zz": 2.789, "gap_ev": {"r2scan": 4.078, "hse06": 5.222, "dielectric_dependent_pbe0": 7.091, "dielectric_dependent_pbe0_with_vibrations": 6.419}, "cations": {"Ge": {"anions_around": 4.0, "median_bond_angstrom": 1.75}, "Zr": {"anions_around": 5.636, "median_bond_angstrom": 2.037}}, "largest_force_left_ev_angstrom": 0.064, "structure_from_learned_potential": {"lattice_angstrom": [[12.438, 0.0, 0.0], [0.0, 12.438, 0.0], [0.0, 0.0, 12.438]], "sites_fractional": [["Ge", 0.455, 0.9238, 0.8177], ["O", 0.2494, 0.503, 0.3871], ["Zr", 0.8479, 0.9693, 0.0231], ["O", 0.2209, 0.859, 0.9926], ["O", 0.454, 0.5673, 0.8054], ["Ge", 0.8854, 0.6099, 0.7487], ["Ge", 0.0504, 0.1447, 0.9833], ["O", 0.6341, 0.2661, 0.9641], ["O", 0.8425, 0.2908, 0.4069], ["O", 0.4539, 0.2455, 0.807], ["O", 0.5318, 0.9276, 0.7016], ["Ge", 0.3055, 0.9987, 0.6514], ["Zr", 0.7323, 0.1307, 0.1958], ["O", 0.843, 0.63, 0.4812], ["O", 0.206, 0.8322, 0.4218], ["O", 0.9855, 0.8965, 0.9786], ["O", 0.4763, 0.7862, 0.468], ["O", 0.3443, 0.0071, 0.7896], ["O", 0.9856, 0.921, 0.4947], ["Ge", 0.3671, 0.5293, 0.3125], ["O", 0.1271, 0.7626, 0.6102], ["O", 0.4504, 0.3826, 0.9841], ["Ge", 0.8106, 0.4737, 0.9401], ["Ge", 0.8229, 0.8758, 0.7343], ["O", 0.8912, 0.0128, 0.1721], ["O", 0.7508, 0.8875, 0.6137], ["O", 0.6018, 0.3993, 0.7785], ["O", 0.0221, 0.177, 0.3141], ["O", 0.7557, 0.5708, 0.7072], ["O", 0.6444, 0.6598, 0.4013], ["Ge", 0.536, 0.3251, 0.8886], ["Zr", 0.6999, 0.5982, 0.5419], ["O", 0.828, 0.3468, 0.8825], ["O", 0.7318, 0.8561, 0.0448], ["O", 0.9032, 0.5651, 0.8804], ["Ge", 0.5111, 0.4023, 0.4924], ["Ge", 0.0717, 0.8671, 0.388], ["O", 0.794, 0.0798, 0.3524], ["Zr", 0.8177, 0.9983, 0.4763], ["O", 0.0852, 0.9651, 0.2899], ["O", 0.5639, 0.4725, 0.1711], ["O", 0.3746, 0.3987, 0.5604], ["Zr", 0.0616, 0.9018, 0.6516], ["Ge", 0.8674, 0.2662, 0.5413], ["O", 0.1014, 0.2709, 0.9677], ["O", 0.6279, 0.2491, 0.1981], ["Ge", 0.3478, 0.5617, 0.8955], ["Ge", 0.1111, 0.9265, 0.9314], ["Ge", 0.6535, 0.9065, 0.3152], ["Zr", 0.7664, 0.2033, 0.9022], ["O", 0.6258, 0.741, 0.861], ["Ge", 0.9264, 0.2809, 0.2945], ["O", 0.6123, 0.6999, 0.6357], ["O", 0.4642, 0.5174, 0.4152], ["Zr", 0.1713, 0.3366, 0.8414], ["Ge", 0.2499, 0.7691, 0.542], ["Ge", 0.6174, 0.3722, 0.2586], ["O", 0.6837, 0.5323, 0.9246], ["Ge", 0.4473, 0.4714, 0.0936], ["O", 0.5421, 0.2827, 0.5924], ["O", 0.4098, 0.6601, 0.2799], ["O", 0.9722, 0.5619, 0.6503], ["O", 0.9338, 0.9593, 0.7255], ["O", 0.0444, 0.394, 0.7732], ["O", 0.1443, 0.8549, 0.8064], ["O", 0.3521, 0.4491, 0.1978], ["O", 0.96, 0.4153, 0.2635], ["O", 0.7377, 0.4379, 0.2884], ["O", 0.8588, 0.2338, 0.1829], ["O", 0.5693, 0.807, 0.2646], ["O", 0.641, 0.9487, 0.4543], ["O", 0.1291, 0.0609, 0.8988], ["O", 0.7596, 0.9242, 0.8519], ["Zr", 0.5793, 0.8476, 0.5759], ["O", 0.3121, 0.642, 0.553], ["O", 0.7379, 0.0924, 0.0311], ["Zr", 0.3845, 0.2475, 0.6649], ["O", 0.7738, 0.3439, 0.6145], ["O", 0.4017, 0.5865, 0.0252], ["O", 0.637, 0.0047, 0.2229], ["O", 0.5508, 0.3303, 0.3776], ["O", 0.3344, 0.8652, 0.6084], ["O", 0.6935, 0.1939, 0.7576], ["O", 0.1681, 0.0145, 0.6345], ["O", 0.0866, 0.0934, 0.1092], ["O", 0.0044, 0.7558, 0.3415], ["O", 0.2392, 0.651, 0.8738], ["O", 0.273, 0.4459, 0.8812], ["O", 0.856, 0.1282, 0.5648], ["Ge", 0.2569, 0.7876, 0.875], ["Ge", 0.0378, 0.4382, 0.6422], ["O", 0.7871, 0.8576, 0.3454], ["O", 0.917, 0.119, 0.9439], ["O", 0.1703, 0.4667, 0.6038], ["O", 0.5407, 0.9428, 0.9276], ["Ge", 0.654, 0.8571, 0.9305], ["O", 0.8404, 0.4461, 0.0725], ["Ge", 0.2768, 0.5066, 0.5255], ["Ge", 0.8463, 0.4796, 0.2068], ["Zr", 0.611, 0.5961, 0.7973], ["Ge", 0.0131, 0.0662, 0.2257], ["O", 0.2402, 0.2583, 0.7234], ["O", 0.8936, 0.7516, 0.7421], ["O", 0.3736, 0.1055, 0.5932], ["O", 0.8512, 0.6175, 0.2199], ["Ge", 0.5184, 0.7128, 0.3559], ["O", 0.3907, 0.7992, 0.8374], ["O", 0.6082, 0.4722, 0.5649], ["Zr", 0.8538, 0.7089, 0.3467], ["Ge", 0.6554, 0.3057, 0.68], ["O", 0.991, 0.3332, 0.5623]]}, "structure_after_r2scan": {"lattice_angstrom": [[12.873, -0.09, -0.671], [-0.09, 11.886, 0.014], [-0.671, 0.014, 12.033]], "sites_fractional": [["Ge", 0.4611, 0.9228, 0.8209], ["O", 0.2426, 0.4717, 0.3646], ["Zr", 0.8706, 0.9519, 0.0506], ["O", 0.2293, 0.8254, 0.0205], ["O", 0.4675, 0.5663, 0.794], ["Ge", 0.8893, 0.6112, 0.7288], ["Ge", 0.0587, 0.1508, 0.0074], ["O", 0.6557, 0.2408, 0.9751], ["O", 0.8516, 0.3324, 0.4261], ["O", 0.4636, 0.2375, 0.8108], ["O", 0.519, 0.9199, 0.6971], ["Ge", 0.2945, 0.9896, 0.6475], ["Zr", 0.71, 0.1541, 0.1838], ["O", 0.8211, 0.6479, 0.4502], ["O", 0.1657, 0.7979, 0.4259], ["O", 0.9988, 0.8754, 0.0025], ["O", 0.4654, 0.8011, 0.4636], ["O", 0.3527, 0.0098, 0.7883], ["O", 0.9693, 0.9224, 0.5007], ["Ge", 0.3589, 0.4845, 0.3053], ["O", 0.1086, 0.75, 0.6301], ["O", 0.5062, 0.3831, 0.0069], ["Ge", 0.8269, 0.4622, 0.9135], ["Ge", 0.8304, 0.89, 0.7379], ["O", 0.9245, 0.0065, 0.198], ["O", 0.7497, 0.9064, 0.6136], ["O", 0.6123, 0.3831, 0.7843], ["O", 0.0088, 0.1931, 0.3571], ["O", 0.7619, 0.567, 0.6843], ["O", 0.6133, 0.6634, 0.3852], ["Ge", 0.5545, 0.3123, 0.8993], ["Zr", 0.6959, 0.5917, 0.5144], ["O", 0.8252, 0.3241, 0.8613], ["O", 0.7493, 0.8378, 0.0514], ["O", 0.9233, 0.5467, 0.8573], ["Ge", 0.5362, 0.3985, 0.4972], ["Ge", 0.0511, 0.8744, 0.3957], ["O", 0.7771, 0.0906, 0.3355], ["Zr", 0.8038, 0.996, 0.4614], ["O", 0.106, 0.9908, 0.3331], ["O", 0.5535, 0.5127, 0.2033], ["O", 0.3288, 0.3872, 0.582], ["Zr", 0.052, 0.8979, 0.6673], ["Ge", 0.8524, 0.2706, 0.5573], ["O", 0.0953, 0.2751, 0.9505], ["O", 0.6285, 0.287, 0.2295], ["Ge", 0.3689, 0.5628, 0.8798], ["Ge", 0.1206, 0.9065, 0.9663], ["Ge", 0.621, 0.9166, 0.289], ["Zr", 0.7772, 0.1735, 0.9043], ["O", 0.634, 0.7415, 0.8403], ["Ge", 0.9208, 0.2992, 0.313], ["O", 0.6286, 0.7068, 0.6168], ["O", 0.4409, 0.39, 0.3864], ["Zr", 0.1917, 0.3371, 0.8468], ["Ge", 0.2178, 0.7477, 0.5565], ["Ge", 0.6485, 0.4238, 0.2694], ["O", 0.712, 0.5372, 0.9016], ["Ge", 0.4568, 0.479, 0.095], ["O", 0.5376, 0.2746, 0.5828], ["O", 0.3912, 0.628, 0.3069], ["O", 0.96, 0.5624, 0.6244], ["O", 0.9405, 0.975, 0.7412], ["O", 0.1182, 0.4485, 0.7539], ["O", 0.1487, 0.859, 0.8275], ["O", 0.3519, 0.4337, 0.1683], ["O", 0.9712, 0.4286, 0.2699], ["O", 0.7628, 0.4993, 0.2509], ["O", 0.8425, 0.2504, 0.1973], ["O", 0.5198, 0.8209, 0.2461], ["O", 0.6354, 0.9534, 0.436], ["O", 0.1459, 0.05, 0.9657], ["O", 0.7742, 0.93, 0.8597], ["Zr", 0.5819, 0.8578, 0.5711], ["O", 0.2753, 0.6161, 0.5563], ["O", 0.7582, 0.0743, 0.0431], ["Zr", 0.368, 0.2444, 0.667], ["O", 0.7456, 0.3369, 0.6097], ["O", 0.422, 0.5987, 0.0172], ["O", 0.6056, 0.029, 0.2013], ["O", 0.6464, 0.4332, 0.4188], ["O", 0.3128, 0.8458, 0.6169], ["O", 0.6871, 0.1575, 0.7552], ["O", 0.1597, 0.0044, 0.6353], ["O", 0.0858, 0.1594, 0.1526], ["O", 0.9615, 0.7916, 0.3172], ["O", 0.2546, 0.643, 0.8494], ["O", 0.3168, 0.4277, 0.8933], ["O", 0.8358, 0.1263, 0.5615], ["Ge", 0.2651, 0.7829, 0.8891], ["Ge", 0.0363, 0.4427, 0.6316], ["O", 0.7486, 0.857, 0.3055], ["O", 0.9298, 0.1045, 0.9639], ["O", 0.1088, 0.443, 0.5178], ["O", 0.5654, 0.9468, 0.9254], ["Ge", 0.6703, 0.8526, 0.9264], ["O", 0.8727, 0.4295, 0.0505], ["Ge", 0.2397, 0.4785, 0.51], ["Ge", 0.8778, 0.4962, 0.1769], ["Zr", 0.6167, 0.5882, 0.7656], ["Ge", 0.0286, 0.0898, 0.2582], ["O", 0.2405, 0.2345, 0.7396], ["O", 0.9008, 0.7603, 0.7338], ["O", 0.3507, 0.101, 0.5807], ["O", 0.8861, 0.6399, 0.1701], ["Ge", 0.4912, 0.7229, 0.3484], ["O", 0.3959, 0.8046, 0.8701], ["O", 0.5667, 0.507, 0.5902], ["Zr", 0.8282, 0.7118, 0.3013], ["Ge", 0.6509, 0.2816, 0.6879], ["O", 0.9664, 0.3152, 0.6375]]}, "run_times": ["r²SCAN and HSE06 on the channel's crystal in our DFT code (4 atoms): 11 s on 16 vCPUs (Intel Xeon).", "melt, quench and vibrations of the glass with PET-MAD, 6 runs (111 atoms): 2,036 to 2,471 s each on 4 vCPUs (AMD EPYC).", "r²SCAN relaxation of the glass in our DFT code, 6 runs (111 atoms): 193 to 718 s each on 16 vCPUs (AMD EPYC, Intel Xeon).", "levels of the glass in our DFT code, once with HSE06 and twice with dielectric-dependent PBE0, 6 runs (111 atoms): 294 to 1,999 s each on 16 vCPUs (AMD EPYC, Intel Xeon).", "melt and quench of the insulator on the channel with PET-MAD, 10 runs (297 atoms): 1,372 to 2,050 s each on 16 vCPUs (AMD EPYC).", "r²SCAN relaxation of the stack in our DFT code, 10 runs (387 atoms): 404 to 2,737 s each on 16 vCPUs (AMD EPYC, Intel Xeon)."]}